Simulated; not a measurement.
{"formula": "CeMgI6", "space_group": "P-31m", "property": "electric field gradients and quadrupole couplings", "method": {"name": "r²SCAN+rVV10", "program": "dft", "known_error": "In our tests on 74 crystals, 83 quadrupole couplings of various elements lay typically 10% from the measured ones, and within 25% four times in five, though small ones can be far off."}, "notes": ["The gradients are for atoms at rest. Vzz is the tensor's principal value of largest size. A coupling is the size of eQVzz/h, for the isotope's tabulated quadrupole moment Q (Stone, IAEA, INDC(NDS)-0833, 2021).", "Spin–orbit coupling is left out, which can move the gradients at and beside Ce and I. In our tests it moved some heavy elements' by next to nothing, and Bi's in Bi₂Se₃ by over half.", "The remaining notes are on the crystal's structure and ground state.", "r²SCAN leaves the 4f electron of trivalent Ce at the Fermi level, which can make an insulator a metal. A partly filled 4f shell has several states in r²SCAN, and a calculation can end in one that is up to 0.1 eV per atom above the lowest."], "caution": "The crystal's structure or ground state is in some doubt; see the notes after the results.", "values": {"sites": {"Ce": {"Vzz_1e21_V_per_m2": null}, "Mg": {"Vzz_1e21_V_per_m2": -0.33, "asymmetry": 0.0, "isotope": "25Mg", "quadrupole_coupling_size_MHz": 1.59, "highest_NQR_line_MHz": 0.477}, "I": {"Vzz_1e21_V_per_m2": -17.3, "asymmetry": 0.74, "Vzz_axis": "at right angles to c", "isotope": "127I", "quadrupole_coupling_size_MHz": 288, "highest_NQR_line_MHz": 79.6}}}, "structure": {"cell": {"a": 7.258, "c": 7.221}, "sites": [["Ce", "1a", 0, 0, 0], ["Mg", "1b", 0, 0, 0.5], ["I", "6k", 0.3257, 0, 0.2602]], "relaxed_in": "r²SCAN+rVV10", "starting_structure": "a calculated one from the Alexandria database"}, "ground_state": {"method": "r²SCAN+rVV10", "program": "dft", "energy_above_hull_meV_per_atom": 69, "magnetic_order": "none"}, "notes_on_the_results": {"notes": ["In 10²¹ V/m², Vzz comes out as −3.6 (asymmetry 0.00) at Ce. That isn't given as a value, since the f shell may be partly filled, and this calculation can't be relied on for which of its orbitals are filled.", "By Löwdin's projections, I's p orbital along the axis of Vzz holds 1.85 electrons, and the two across it 1.74 each on average. These counts move charge from anions to cations, so they compare only between sites with like neighbours, and to about 0.03 electron. In our tests an imbalance of under 0.2 electron followed the gradient poorly.", "The remaining notes are on the crystal's structure and ground state.", "The crystal's relaxation began in space group C2/m with 8 atoms in the primitive cell, and ended within 0.03 Å of the higher symmetry of space group P-31m.", "At its size, the gap in r²SCAN+rVV10 is typically 20 to 40% too narrow, by our tests, and can be under half the real one.", "Its Ce comes out tetravalent, with no moment, which is doubtful in a compound without N, O, F or Cl: in our tests Ce was trivalent in all 30 such compounds that had a gap and a measured structure, though most of their formulas ask for that. So the real crystal, if it exists, may have moments on Ce, and then a narrower gap or none, whatever the method's usual error."]}, "run_times": {"this_property": ["r²SCAN+rVV10 single point with electric field gradients (8 atoms, 5×5×5 k-mesh): 87 s on 4 vCPUs (Intel Xeon).", "r²SCAN+rVV10 single point (8 atoms, 5×5×5 k-mesh): 78 s on 4 vCPUs (Intel Xeon).", "Together these used 11 vCPU-minutes."]}}